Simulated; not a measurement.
{"formula": "HgGa2S4", "space_group": "I-4", "property": "the gap and the moments in a hybrid functional", "method": {"name": "a hybrid functional, starting from the crystal as relaxed in r²SCAN", "program": "dft", "settings": {"hybrid": "r2SCANh"}, "run_in": "r²SCANh", "as_run": ["The DFT code calculated the crystal as relaxed in r²SCAN, with no atom moved, in r²SCANh, which has 10% exact exchange at every range, with the rest of exchange and correlation from r²SCAN."], "in_general": "Bands and any moments are made self-consistent in the hybrid from the ground state's magnetic order, with atoms held and without spin–orbit coupling. The less a crystal screens, the more exact exchange it needs. In our tests against 125 nonmagnetic solids' measured gaps, HSE06 was mostly nearer where PBE0 gave under 5 eV, which averaged 0.5 too wide. PBE0 was nearer above. Beyond 6.5 eV both fell short. The DFT code gives the levels and the moments, and our own scripts find the band edges among them."}, "notes": ["The DFT code calculated the crystal as relaxed in r²SCAN, with no atom moved, in r²SCANh, which has 10% exact exchange at every range, with the rest of exchange and correlation from r²SCAN."], "values": {"band_gap_by_r²SCANh_in_eV": 2.64}, "structure": {"cell": {"a": 5.588, "c": 10.26}, "sites": [["Hg", "2a", 0, 0, 0], ["Ga", "2b", 0, 0, 0.5], ["Ga", "2c", 0, 0.5, 0.25], ["S", "8g", 0.2306, 0.2269, 0.6365]], "relaxed_in": "r²SCAN", "starting_structure": "a measured one from the Crystallography Open Database"}, "notes_on_the_results": {"notes": ["Band gap (r²SCANh): 2.64 eV, direct, at Γ. r²SCAN's own gap is 2.05 eV, and direct."]}, "run_times": {"this_calculation": ["r²SCANh single point with band energies (7 atoms, 4×4×4 k-mesh, bands at 1 k-point): 20 s on 16 vCPUs (AMD EPYC)."]}}